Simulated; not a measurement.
{"formula": "Ni8Rh2Sn", "space_group": "C2/m", "property": "magnetic ground state among collinear orders", "method": {"name": "r²SCAN", "program": "dft", "known_error": "On metals of V to Ni other than oxides and halides in our tests, it told rightly whether a magnet has a net moment or is an antiferromagnet in 82 of 96, made strong magnets' net moments 14% too large on average, and gave moments to 13 of 22 that have no magnetic order. Its competing phases and elements may have used any of our builds. Put on one zero, their energies agreed within 0.13 meV per atom in nine of ten, but about one magnetic run in fifty ended in another state."}, "notes": ["The moments are spins alone, and a site's is that within a sphere whose radius is about 0.4 of its atom's shortest bond.", "A label such as Ni1 counts that element's sites, in the structure's order.", "The values with spin–orbit coupling rest on a further run, with no atom moved and the spins started along c. All the others leave it out.", "Moments that are too large can reverse the polarisation's sign, as they do in iron.", "In our tests r²SCAN made most magnetic metals' net moments too large, a few by over half. A weak moment can be several times too large, and even a large one may not be real.", "The magnetic orders were compared without spin–orbit coupling, which is strong on Rh, and can change which is lowest."], "caution": "Some of these results are doubtful; see the notes after them.", "values": {"magnetic_order": "ferromagnetic", "kind_of_order_is_decided_in_this_method": true, "net_moment_μB_per_formula_unit": 6.05, "magnetisation_T": 0.54, "site_moments_μB": {"Ni1": 0.75, "Ni2": 0.74, "Ni3": 0.52, "Ni4": 0.56, "Rh": 0.72}, "spin_polarisation_at_fermi_level_percent": -57, "with_spin_orbit": {"sizes_of_spin_moments_μB": {"Ni": {"from": 0.51, "to": 0.75}, "Rh": 0.71}, "net_spin_moment_μB_per_formula_unit": 6.0}, "without_it_on_the_same_k_points": {"sizes_of_spin_moments_μB": {"Ni": {"from": 0.51, "to": 0.76}, "Rh": 0.72}, "net_spin_moment_μB_per_formula_unit": 6.06}, "list_of_orders": [{"order": "parallel spins", "energy_meV_per_magnetic_atom": 0}, {"order": "spins opposed in all of the Ni4–Ni4 pairs at 2.46 Å, none of the Ni2–Ni2 pairs at 2.51 Å, none of the Rh–Rh pairs at 2.63 Å and none of the Ni3–Ni4 pairs at 2.66 Å", "energy_meV_per_magnetic_atom": 14.2}, {"order": "spins opposed in none of the Ni4–Ni4 pairs at 2.46 Å, none of the Rh–Rh pairs at 2.63 Å and all of the Ni3–Ni4 pairs at 2.66 Å (0.5 to 0.8 μB on only 3/4 of the Ni)", "energy_meV_per_magnetic_atom": 22}]}, "structure": {"cell": {"a": 13.088, "b": 3.627, "c": 5.752, "beta": 105.34}, "sites": [["Ni", "4i", 0.0904, 0, 0.4621], ["Ni", "4i", 0.185, 0, 0.9135], ["Ni", "4i", 0.361, 0, 0.8129], ["Ni", "4i", 0.4535, 0, 0.2843], ["Rh", "4i", 0.275, 0, 0.3584], ["Sn", "2a", 0, 0, 0]], "relaxed_in": "r²SCAN", "starting_structure": "a calculated one from the Alexandria database"}, "ground_state": {"method": "r²SCAN", "program": "dft", "energy_above_hull_meV_per_atom": 91}, "notes_on_the_results": {"notes": ["By their coarse meshes of k-points, the list's energies can be several meV off.", "The polarisation is averaged over about 0.1 eV, and is negative since it favours the minority spin.", "This is the lowest state found from 47 collinear starts. The list's distances and energies, per Ni or Rh atom, are from rougher runs with fewer k-points, on the structure relaxed from parallel spins. With the two compared states relaxed and with the full k-points, the best other state lies 13.7 meV per Ni or Rh atom higher. The list leaves out further states, from +23 up."]}}